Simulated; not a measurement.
{"formula": "C9H9N3O6RbS2V", "space_group": "P-1", "property": "refractive index and optical absorption", "method": {"name": "r²SCAN+rVV10 by independent particles, moved to HSE06's gap, without excitons, local fields, phonons or spin–orbit coupling", "program": "dft", "known_error": "In our tests on 54 crystals with direct gaps over 1.2 eV, it missed the refractive index measured below the gap by 3% on average, while Abbe numbers were about a quarter too high, and absorption near the edge was often only half the measured."}, "notes": ["The onsets share the error of HSE06's gap. In our tests on 25 oxides of early transition metals to which it gave 2 to 4 eV, HSE06 missed the measured gap, mostly an edge of absorption, by 0.4 eV on average, and was usually too wide.", "Coordinates of k are in the reciprocal axes of the conventional cell.", "The remaining notes are on the crystal's structure and ground state.", "The gap in r²SCAN+rVV10 is typically 20 to 30% too narrow, by our tests."], "structure": {"cell": {"a": 7.368, "b": 8.261, "c": 12.437, "alpha": 92.29, "beta": 91.66, "gamma": 107.65}, "sites": [["Rb", "2i", 0.1938, 0.3628, 0.4384], ["V", "2i", 0.3285, 0.1685, 0.2093], ["C", "2i", 0.0984, 0.7848, 0.237], ["C", "2i", 0.1386, 0.537, 0.8179], ["C", "2i", 0.1954, 0.9499, 0.9931], ["C", "2i", 0.2816, 0.0808, 0.8222], ["C", "2i", 0.3074, 0.0878, 0.9343], ["C", "2i", 0.3944, 0.211, 0.7643], ["C", "2i", 0.4361, 0.644, 0.0756], ["C", "2i", 0.4502, 0.2279, 0.9865], ["C", "2i", 0.4643, 0.6511, 0.1854], ["O", "2i", 0.1539, 0.2489, 0.2049], ["O", "2i", 0.217, 0.6985, 0.5538], ["O", "2i", 0.2392, 0.0892, 0.604], ["O", "2i", 0.4716, 0.3235, 0.5998], ["O", "2i", 0.4816, 0.2728, 0.3062], ["O", "2i", 0.4816, 0.2394, 0.0905], ["N", "2i", 0.0874, 0.7936, 0.1332], ["N", "2i", 0.1995, 0.9454, 0.0977], ["N", "2i", 0.3666, 0.2066, 0.6493], ["H", "2i", 0.0312, 0.5474, 0.8736], ["H", "2i", 0.1009, 0.8401, 0.947], ["H", "2i", 0.173, 0.9754, 0.7811], ["H", "2i", 0.2095, 0.6595, 0.7855], ["H", "2i", 0.2443, 0.4882, 0.8562], ["H", "2i", 0.2553, 0.7928, 0.5072], ["H", "2i", 0.3285, 0.7148, 0.6033], ["H", "2i", 0.3262, 0.5396, 0.0351], ["H", "2i", 0.379, 0.5514, 0.2327], ["S", "2i", 0.0267, 0.4, 0.7036], ["S", "2i", 0.2379, 0.9427, 0.3264]], "relaxed_in": "r²SCAN+rVV10", "starting_structure": "a measured one from the Crystallography Open Database"}, "values": {"refractive_index_at_long_wavelengths": 1.99, "electronic_permittivity": 3.98, "refractive_index_at_589_nm": 2.16, "refractive_index_at_589_nm_by_polarisation": {"at 29° from a": 1.68, "at 53° from b": 2.09, "at 21° from c": 2.61}, "birefringence_at_long_wavelengths": 0.654, "birefringence_at_589_nm": 0.927, "abbe_number": null, "onset_of_direct_absorption_at_1_per_μm_eV": 2.74, "onset_above_band_gap_eV": 0.04, "onset_of_direct_absorption_at_10_per_μm_eV": 2.85, "direct_absorption_at_589_nm_per_μm": 0, "efficiency_of_an_ideal_solar_cell_0.5_μm_thick_by_direct_absorption_percent": 8.1}, "ground_state": {"method": "r²SCAN+rVV10", "program": "dft", "energy_above_hull_meV_per_atom": 316, "magnetic_order": "none"}, "notes_on_the_results": {"notes": ["Every transition is moved up by 0.75 eV, which makes the least direct gap 2.71 eV, as in HSE06. That is also its band gap.", "The transition across r²SCAN+rVV10's least direct gap, at a point near k = (0.49, −0.16, 0.13), is weak: its Kane energy 2|p|²/m is 0.03 eV, as a mean over polarisations. The first transition at that point whose mean Kane energy is 1 eV or more lies 0.60 eV higher.", "Some polarisation reaches 1 per μm at 2.72 eV, and at 3.21 eV all of them do, a spread of 0.49 eV. The first polarisation lies at 17° from c and the last at 32° from a, 85° apart.", "Up to 10 eV, the mean ε₂, smoothed by 0.1 eV, has 6 peaks, of which the lowest in energy and the most prominent are 4.6 at 3.3 eV, 4.6 at 3.7 eV, 3.1 at 5.1 eV and 2.4 at 9.3 eV.", "The mean index rises by 0.2152 from 656 to 486 nm, for an Abbe number of 5.4, which doesn't count, since the crystal absorbs at or near those wavelengths.", "Sunlight (AM1.5G) offers 3.9 mA/cm² above the band gap of 2.71 eV, of which a film 500 nm thick on a mirror, with no reflection at its front, absorbs 3.7. With only the radiative loss of a perfect absorber with that gap, a film's efficiency would be 8.1%."]}, "run_times": {"this_property": ["HSE06 single point with band energies (62 atoms, 12 k-points, bands at 7 k-points): 48 s on 32 vCPUs (AMD EPYC).", "r²SCAN+rVV10 single point with independent-particle optics (62 atoms, 24 k-points, 304 bands, k·p interpolation between the k-points): 65 s on 16 vCPUs (AMD EPYC).", "r²SCAN+rVV10 single point with independent-particle optics (62 atoms, 24 k-points, 1 k-point for the optics, 93 empty bands): 56 s on 16 vCPUs (AMD EPYC).", "Together these used 58 vCPU-minutes."]}}